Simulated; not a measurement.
{"formula": "Bi4Se3", "space_group": "R-3m", "property": "dilute substitutional solute", "of": {"solute": "Cu"}, "method": {"name": "r²SCAN+rVV10 supercell, relaxed in a fixed cell and corrected for its strain", "program": "dft", "known_error": "In pure non-magnetic metals, plain r²SCAN missed 22 measured heats of solution by 0.13 eV on average and up to 0.5, 32 changes of volume by 0.6 Å³ and up to 3.8, with transition metals' the worst, and 18 bindings with a vacancy by 0.07 eV and up to 0.2, and all three heats at saturation were 0.3 to 0.7 eV too high; no compound was checked."}, "notes": ["One atom of Cu took the place of one of Bi or Se in a supercell of 49 atoms that repeats every 11.3 Å, and the atoms were relaxed in the fixed cell. Each of four unlike sites was calculated.", "An element's sites are numbered in the order in which the structure lists them.", "The values leave out spin–orbit coupling."], "caution": "Some of these results are doubtful; see the notes after them.", "values": {"heat_of_solution_from_its_element_eV": null, "heat_of_solution_at_saturation_eV": null, "change_of_volume_Å3_per_solute_atom": null}, "structure": {"cell": {"a": 4.269, "c": 40.779}, "sites": [["Bi", "6c", 0, 0, 0.1456], ["Bi", "6c", 0, 0, 0.2879], ["Se", "3a", 0, 0, 0], ["Se", "6c", 0, 0, 0.4156]], "relaxed_in": "r²SCAN+rVV10", "starting_structure": "a measured one from the Crystallography Open Database"}, "ground_state": {"method": "r²SCAN+rVV10", "program": "dft", "energy_above_hull_meV_per_atom": 5, "magnetic_order": "none"}, "notes_on_the_results": {"notes": ["With the Cu on Bi2, a check fails. It seems to shift the Fermi level of so small a supercell, which can make its energy far too high. So the numbers below are only as calculated, and none counts as a value.", "Its heat of solution on Bi2 is 0.61 eV, counted from fcc Cu (space group Fm-3m). That is for the growth of the host that favours the solute most, with a chemical potential, counted from the element at 0 K, of 0.00 eV for Bi, in equilibrium with elemental Bi. The heat would be 1.62 eV on Se2, 1.85 eV on Se1 and 1.93 eV on Bi1, in the growth that favours each. None of the compounds of Cu that were calculated would form first in that growth, so the heat at saturation is the same. The higher the heat at saturation, the less dissolves.", "With the Cu on Bi2, relaxing moves the nearest atoms: 6 Se by between 0.13 Å inwards and 0.07 Å outwards. The Cu ends 1.06 Å off the site, and as nearest neighbours has 3 Se at 2.39 Å. By the cell's stress and the host's bulk modulus, each atom of Cu would shrink the crystal by 13.5 Å³, or 44% of a mean atom's volume. For the fixed cell's strain, 0.01 eV has been taken off its energy there. The Cu has next to no moment.", "On Se2 the Cu would change the volume by −18.4 Å³, and has 6 Bi at 2.78 to 3.08 Å. On Bi1 it would change the volume by −13.6 Å³, and has 3 Bi at 2.64 Å and 3 Se at 3.83 Å.", "With the Cu on Se1, a check fails. It seems to shift the Fermi level of so small a supercell, which can make its energy far too high. That bears only on a much dearer site's figure.", "No site between the atoms was calculated. Each cell was relaxed again after the Cu had been pushed 0.3 Å off its place, so that no symmetry could hold it. That gained no more than 0.02 eV. A lower form may still have been missed. Zero-point motion and the entropy of vibrations are left out.", "Only the neutral solute was calculated. The host's bands only touch or overlap slightly, so the real crystal may have a gap, and a charged solute may then cost less.", "The remaining notes are on the crystal's structure and ground state.", "The ground state's bands, in r²SCAN+rVV10, touch or overlap only slightly, and that functional can close a real gap."]}, "run_times": {"this_property": ["Choice of a supercell: 3 s on 16 vCPUs (AMD EPYC).", "r²SCAN+rVV10 single point (7 atoms, 700 k-points): 36 s on 16 vCPUs (AMD EPYC).", "r²SCAN+rVV10 single point, 10 runs: from 33 s (7 atoms, 700 k-points) to 4.9 min (49 atoms, 18 k-points, spin-polarised) on 16 vCPUs, summing to 26 min.", "r²SCAN+rVV10 relaxation in a fixed cell, 12 runs (49 atoms, 18 k-points): from 67 s (5 steps) to 2.6 min (8 steps) on 16 vCPUs (AMD EPYC), summing to 23 min.", "Together these used 13 vCPU-hours.", "Its runs, timed or not, include those on the perfect crystal, but not any shared ones behind its elements' energies and its competing phases."]}}